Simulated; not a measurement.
{"film": "Al3Ta", "face": "Al₃Ta(110)", "precursor": "TaCl5", "co_reactants": ["Al(C2H5)3"], "about": "A calculated cycle of thermal atomic layer deposition (ALD), in growth on one face of the film itself, so it says nothing of nucleation on another material. Its values are calculated, and use a measurement only where they say so. The precursor and the process may never have been tried, and volatility wasn't calculated. * marks an adsorbed species, (g) a gas and (s) a solid. Formulas show which atoms are joined, and no multiple bonds.", "caveat": "In rev-vdW-DF2's tests of this slab with Cl, CO and an adatom, a finer k-mesh than the energies' moved an energy of adsorption by up to 0.01 eV (0.7%), a wider cell (where the site was the same) by 0.01 eV (0.6%), and more held layers by 0.04 eV (2.3%), where the percentages are of those energies' mean size.", "series": ["Thermal ALD on Al₃Ta(110) with Al(C2H5)3, in which the metal's precursor changes", "Thermal ALD on Al₃Ta(110) from TaCl5, in which the co-reactant changes", "Thermal ALD from TaCl5 and Al(C2H5)3, in which the film or its face changes"], "conditions": "TaCl5 at 10 Pa for 2 s, then Al(C2H5)3 at 100 Pa for 10 s, each followed by 5 s in vacuum. Single Al(C2H5)3 units are in equilibrium with larger molecules, which are taken to land as such units with no barrier.", "method": {"slab": "The slab was cut from the crystal at rev-vdW-DF2's lattice (a = 3.846, c = 8.550 Å), and is 8.1 Å thick, with its lowest 57% of atoms held and Al outermost. In rev-vdW-DF2 it had the lowest surface energy of 23 endings of 9 low-index faces that aren't polar, each in its smallest cell, at chemical potentials midway between those of the film's equilibria with its two neighbouring solids.", "dft": "Plane-wave PAW DFT in our DFT code. Each adsorbed fragment and each step was calculated alone on a slab about 11 to 14 Å wide. Learned potentials proposed poses and paths, and rev-vdW-DF2 gave the structures and the adsorbates' harmonic vibrations. r²SCAN+rVV10, optB88-vdW and RPBE are single points on those. optB88-vdW is close kin to rev-vdW-DF2, so their agreement shows little. RPBE has no dispersion, and can leave a molecule unbound on those structures, which acts as a false barrier to its landing, so its kinetics means little for bulky precursors.", "network": "The steps were listed by rule: the loss of each ligand, the scissions of small fragments, chosen transfers of H and of ligands, and the ways to volatile products. A step outside that list may be faster. A metal complex or silane that any of our cycles doses is taken only in the pose in which it lands, even where a step makes it on the face. Some have a form that is lower by 0.2 to about 2 eV, so such a step can be far too slow. No step here joins C* to C2*, which can matter. The co-reactant by itself runs on all this cycle's steps, which depend on the precursor's ligands, so its own deposit, and whether growth counts as self-limited, can differ greatly between cycles on one face.", "rates": "Harmonic transition-state theory, on the adsorbates' own modes less a saddle's lowest, with those under 50 cm⁻¹ raised to that, and ideal gases with their full entropy. There's no tunnelling, and equivalent paths count once. Diffusion and a molecule's landing in its adsorbed state are assumed to have no barrier. An atom joins or leaves a solid, with no barrier, as a bare adatom. On a flat face a lone one usually lies well above the solid, so the last ligand may leave more easily at a real step or island. A metal atom can also do so with one of the face's O, as at a kink, and in a further run with one halogen. Either can give etching, which may or may not be real. Where DFT's layers of a compound film's own elements, or of Al or Zn, gather into islands, atoms also pass straight between those and the solids, which can speed etching as well as growth, though a step's values are a lone adatom's. Other atoms first have to leave theirs.", "simulation": "Our own mean-field rate equations, with 15 sites a nm² and nothing fitted to measurements, ran from the clean face for up to 100 cycles. Residues can go on building up for thousands, so even a growth that isn't marked as still changing may later fall, or stop. By-products never return, one with a metal, Si or B but no C or H leaves no faster than its vapour pressure in that functional allows (where it isn't also a reactant, and the calculated solids and 100 Pa of O2 can make it up; RPBE's is often many powers of ten above the others', and can give false etching), and the face keeps its structure. In a cycle, residues stay on top and block the face, and a solid that their chemical potentials favour is only noted. The precursor was also run by itself, on the steps that all its cycles on this face share, and once more with its metal's carbides, nitrides, oxides and phosphides free to grow and one atomic layer of the film within reach. Any carbon of its own can also become graphite, with no barrier, in a third such run, and in no other. In those three its own O, and its N except on a nitride, are crowded as its other fragments are. No other solid has a surface of its own, so the model can miss the growth of an oxide that ends a real window. The cycles ended sooner only where they repeated exactly, or were very slow to integrate. Any others are marked as still changing if their deposit varied by over 5% plus 0.005 atoms a nm² in the last 30, unless they swing. A swing's mean can depend on the time steps. The metal and each calculated compound of the film's two elements can grow, with no barrier to nucleation or to mixing, though a bare metal atom reaches a compound only through its pure solid, and one atomic layer of the earlier film can react in each cycle, or in the whole of a reactant's run by itself. Many windows rest on that depth. Bare foreign adatoms that are under 1e-20 a site name no solid, unless the face also holds islands of them, or bare carbon chains.", "crowding": "A fragment's binding weakens as in DFT's layers of it, or of one with the same two or more atoms other than H, and steeply beyond the densest, which a small cell can make too sharp for a large ligand. Any other, and NH3, is raised by the layer's spreading pressure times its van der Waals footprint, and if it's volatile by at most its binding. Any attraction in DFT's layers is left out, unless single atoms gather into islands. A gas with a calculated vapour pressure counts as volatile above 1e-4 Pa, a sharp switch that can itself start or stop the growth. Only this cycle's own layers lend their curves, so another cycle on this face may crowd the same fragment differently. A molecule that may lie on top of the layer takes almost no room, so one that evaporates slowly can pile up past a layer. A metal complex's saddle is raised as its reactants are, and any other by the mean of its two sides. There are no hydrogen bonds between unlike species, so NH3 and H2O are hindered too much. In 5678 of our rev-vdW-DF2 calculations of a fragment or a saddle in a layer of another, made after this rule was chosen, the mean rise was 0.52 eV, and 0.80 eV by this rule, whose mean error was 0.50 eV (77% of the rises' mean size). 40% of those layers were of O, CO, Cl or F, and 75% on pure metals. A full layer can jam, since a step's products need their whole size in it, which can give a false lack of growth. Growth can be very sensitive to those sizes: making one residue 7% smaller cut one cycle's a hundredfold, and giving fragments that differ only in H their own sizes, in place of one, moved some onsets by over 200 K, in several functionals alike. The model also assumes that H crowds only H, that bare metal atoms crowd only each other, that a co-reactant's own O, N, halogen, Si, B, Al or Zn species crowd only each other (but for O beside a halide or oxide precursor), and that all the rest crowd each other. In DFT's layers those groups do crowd each other. The assumption stands in for a real layer's defects and for reactions on top of it, so the groups' amounts can add up to more than a real face holds. One further run has a single group."}, "checks_against_measurements": ["This model missed our pass mark against published processes (70% of each outcome right, and temperatures within 50 K, better than guessing their median and 75% in order). So did an earlier version, whose cases guided its changes. It ran at its own doses, on flat faces, and is fitted to no case, but wasn't built blind to any. Growth counted, self-limited or not, at any temperature that the paper tried, unless one foreign solid stayed favoured. The figures are rev-vdW-DF2's. Its new cases are too few for a pass. Of 6 processes that grew the metal, it grew it in 3, but all of those are just old cases with one more dose. In 6 that grew an oxide or a nitride, it grew no metal, but nothing else either. For 7 precursors, its temperatures of decomposition were a mean 219 K from the published ones (42% of the absolute temperature; +162 K with its sign), or 120 K (23%; +40 K) if their carbon can become graphite, against 85 K for guessing their median. Many of the published ones are only upper bounds, and one is disputed. On the old cases, which are no test of the changes, it grew the metal in 19 of the 24 that did (RPBE in 4, and rev-vdW-DF2 in 2 if every adsorbate crowds every other), and wrongly in 3 of the 11 that didn't. It was off by 78 K (16%; +58 K) in 18 lowest reported temperatures of growth, against 47 K for guessing, and by 267 K (50%; +255 K) in 8 of decomposition, or 126 K (24%; +37 K) with graphite, against 86 K. Temperatures outside 50 to 650 °C count as those ends, and without graphite 9 of the 15 precursors didn't decompose below 650 °C. Most of the processes that grew the metal burn the ligands of Ru, Rh or Ir, and none confirms the model's growth from a chloride, or of a silicide or an aluminide.", "Against the tabulated enthalpies of 26 whole reactions of 12 precursors (halides, carbonyls and RuO₄), for each molecule of precursor, the mean absolute error was 1.57 eV (47% of the mean size) in rev-vdW-DF2, 1.59 (47%) in r²SCAN+rVV10, 1.94 (57%) in optB88-vdW and 1.76 (52%) in RPBE. Every one was too far uphill in every method, so the methods' spread doesn't show this error. VASP repeated three of them in all but RPBE, and was a further 0.05 to 0.36 eV uphill (2% to 13% of the error). In rev-vdW-DF2, 93 differences between them of over 0.3 eV (5.1 on average) were 15% off, and 95% had the right sign. So rev-vdW-DF2 missed our pass mark (0.5 eV and 15%). For 3 that burn two precursors' ligands, the mean absolute error was 5.53 eV (8.9% of the mean size) in rev-vdW-DF2, 4.46 (7.1%) in r²SCAN+rVV10, 5.67 (9.1%) in optB88-vdW and 4.88 (7.8%) in RPBE. So rev-vdW-DF2 missed our pass mark (the same).", "Against 15 barriers of small molecules on Ru, Rh, Ir and NiAl, derived from measurements (three are those of functionals that match molecular beams, one of them RPBE), the mean absolute error was 0.41 eV (46% of the mean size) in rev-vdW-DF2, 0.50 (55%) in r²SCAN+rVV10, 0.35 (39%) in optB88-vdW and 0.16 (18%) in RPBE. On average rev-vdW-DF2 put the 7 from the gas 0.56 eV (77%) too low, the 5 splittings on the surface 0.29 eV (31%) too low and the 3 recombinations 0.28 eV (22%) too high. In rev-vdW-DF2, 29 differences between them of over 0.2 eV (0.87 on average) were 58% off, and 86% had the right sign. So rev-vdW-DF2 missed our pass mark (0.2 eV and 25%, with differences under 50% off and 85% right in sign). RPBE met it. Trends between faces are barely tested. No measured case had a halogen, a precursor or a large ligand, or was on Mo or a silicide.", "Against 9 binding energies of H, O and small molecules on Ru, Rh and Ir, derived from measurements, the mean absolute error was 0.33 eV (29% of the mean size) in rev-vdW-DF2, 0.49 (43%) in r²SCAN+rVV10, 0.33 (29%) in optB88-vdW and 0.29 (25%) in RPBE. In rev-vdW-DF2, all of them were too strong. RPBE's error is mostly that of NH₃ and two alkanes, which it binds too weakly or not at all. In rev-vdW-DF2, 7 differences between them of over 0.2 eV (0.61 on average) were 25% off, and 100% had the right sign. So rev-vdW-DF2 missed our pass mark (0.2 eV and 25%, with differences under 50% off and 85% right in sign). Trends between faces are barely tested. No measured case had a halogen, a precursor or a large ligand, or was on Mo or a compound."], "this_network": {"fragments": 40, "steps": {"with a saddle": 52, "with no saddle on their lowest proposed path": 5, "with an estimated top": 4, "dropped, since a fragment of theirs falls apart by itself": 1}, "layers": 11}, "how_steps_are_given": "Each functional's list is the reaction energy and the barrier (electronic, in eV), and log10 of the rate constant per second at 200, 300 and 400 °C. All are for the bare face, and count from reactants that lie apart, so crowding changes them. A rate is the constant times each reactant's coverage, and a landing's is for one site at its dose's pressure. The bonds and the prefactor are rev-vdW-DF2's, and the prefactor goes with the electronic barrier at 300 °C. The lists of fastest steps rank only scissions, chosen transfers and desorption, and not additions or most other reverse steps, which may be faster.", "cycle": {"simulation": "rev-vdW-DF2's at 125 °C", "outcome": "growth, off the film's composition; the co-reactant by itself, from the clean face, goes on depositing its own metal", "its last cycle's balance for each Ta atom, to two figures, without traces but with side reactions, which an endless supply of gas can make huge": "5.9 Al(C2H5)3(g) + 1.9 TaCl5(g) → Ta(s) + 5.9 Al(C2H5)2Cl(g) + 0.93 TaCl4(g) + 3 C2H4(g) + 3 C2H6(g)", "doubt": "For its gases to leave at 125 °C, the model's crowding has to weaken their binding: TaCl4's by at least 1.7 eV. On a real face they may stay, or react in another way.", "route": "One closed route along that cycle's net flows, for one unit of Ta. Others run beside it, so its net reaction needn't be the balance.", "net": {"reaction": "5 Al(C2H5)3(g) + TaCl5(g) → Ta(s) + 5 Al(C2H5)2Cl(g) + 5/2 C2H4(g) + 5/2 C2H6(g)", "electronic energy, and free energy at 200, 300 and 400 °C with each gas at 1 bar, in eV": {"rev-vdW-DF2": [-1.75, -4.36, -4.88, -5.39], "r²SCAN+rVV10": [-1.63, -4.24, -4.76, -5.27], "optB88-vdW": [-1.61, -4.21, -4.73, -5.24], "RPBE": [-2.24, -4.84, -5.36, -5.87]}, "agreement": "The functionals agree on the sign at 300 °C, where they differ by up to 0.63 eV, or 13% of its mean size.", "by_other_methods": {"about": "Enthalpy at 298 K, partly from measurement. The gases and the solid's free atoms are in each method, in Gaussians, with rev-vdW-DF2's vibrations. The atoms condense by their elements' measured enthalpies of sublimation (CRC Handbook, 2000), and a compound forms from its elements in rev-vdW-DF2. It has no spin–orbit coupling, whose lowering of a heavy atom would put deposition further downhill. No rate or simulation uses it. Against the tabulated enthalpies of 12 reductions of gaseous halides and oxides by H₂, the mean absolute error was 0.46 eV (20% of the mean size) in ωB97M-V, 0.55 (23%) in ωB97M(2) and 0.35 (15%) in CCSD(T). So ωB97M-V missed our pass mark (0.5 eV and 15%). On the 26 reactions by which the slabs' methods were checked, the mean absolute error was 0.72 eV (21% of the mean size) in ωB97M-V, 0.85 (25%) in ωB97M(2) and 0.32 (9.4%) in CCSD(T). On the 3 that burn ligands, the mean absolute error was 1.68 eV (2.7% of the mean size) in ωB97M-V, 1.68 (2.7%) in ωB97M(2) and 0.32 (2.1%) in CCSD(T) (on the 1 that gave a value). No scored case had Rh or Ir.", "enthalpy_at_25_°C_eV": {"CCSD(T)": -2.48, "ωB97M-V": -2.55, "ωB97M(2)": -2.12}}}, "doses": [{"dose": "TaCl5", "sum": "TaCl5(g) + 1/2 TaCl2* → 3/2 TaCl4*", "steps": [{"step": "TaCl5(g) → TaCl5*", "rev-vdW-DF2": [-2.3, 0.0, 3.6, 3.6, 3.6], "r²SCAN+rVV10": [-2.57, 0.0, 3.6, 3.6, 3.6], "optB88-vdW": [-2.33, 0.0, 3.6, 3.6, 3.6], "RPBE": [-0.93, 0.0, 3.6, 3.6, 3.6]}, {"step": "TaCl5* → TaCl4* + Cl*", "rev-vdW-DF2": [-0.96, 0.28, 9.7, 10.3, 10.6], "r²SCAN+rVV10": [-0.86, 0.36, 8.9, 9.6, 10.1], "optB88-vdW": [-0.94, 0.3, 9.6, 10.1, 10.5], "RPBE": [-0.95, 0.31, 9.5, 10.0, 10.4], "bonds_at_the_saddle": "Ta–Cl 3.08 Å", "log10_prefactor": 12.8}, {"step": "TaCl2* + Cl* → TaCl3*", "times": "1/2", "rev-vdW-DF2": [-0.03, 0.33, 8.6, 9.2, 9.7], "r²SCAN+rVV10": [-0.09, 0.31, 8.8, 9.4, 9.8], "optB88-vdW": [-0.01, 0.33, 8.6, 9.3, 9.7], "RPBE": [0.15, 0.42, 7.7, 8.5, 9.0], "bonds_at_the_saddle": "Ta–Cl 3.59 Å", "log10_prefactor": 12.2}, {"step": "TaCl3* + Cl* → TaCl4*", "times": "1/2", "rev-vdW-DF2": [-0.11, 0.42, 7.7, 8.5, 9.1], "r²SCAN+rVV10": [-0.26, 0.4, 7.9, 8.7, 9.2], "optB88-vdW": [-0.09, 0.43, 7.6, 8.4, 8.9], "RPBE": [0.04, 0.51, 6.7, 7.7, 8.3], "bonds_at_the_saddle": "Ta–Cl 3.36 Å", "log10_prefactor": 12.2}]}, {"dose": "Al(C2H5)3", "sum": "5 Al(C2H5)3(g) + 3/2 TaCl4* → Ta(s) + 5 Al(C2H5)2Cl(g) + 1/2 TaCl2* + 5/2 C2H4(g) + 5/2 C2H6(g)", "steps": [{"step": "Al(C2H5)3(g) → Al(C2H5)3*", "times": "5", "rev-vdW-DF2": [-1.42, 0.0, 4.9, 4.8, 4.8], "r²SCAN+rVV10": [-1.61, 0.0, 4.9, 4.8, 4.8], "optB88-vdW": [-1.39, 0.0, 4.9, 4.8, 4.8], "RPBE": [-0.05, 0.0, -1.3, -1.2, -1.0]}, {"step": "TaCl4* → TaCl3* + Cl*", "times": "3/2", "rev-vdW-DF2": [0.11, 0.53, 7.5, 8.5, 9.2], "r²SCAN+rVV10": [0.26, 0.66, 6.2, 7.4, 8.2], "optB88-vdW": [0.09, 0.52, 7.6, 8.6, 9.2], "RPBE": [-0.04, 0.47, 8.2, 9.1, 9.7], "bonds_at_the_saddle": "Ta–Cl 3.36 Å", "log10_prefactor": 13.2}, {"step": "TaCl3* → TaCl2* + Cl*", "times": "3/2", "rev-vdW-DF2": [0.03, 0.36, 9.0, 9.6, 10.1], "r²SCAN+rVV10": [0.09, 0.41, 8.5, 9.2, 9.8], "optB88-vdW": [0.01, 0.34, 9.2, 9.8, 10.3], "RPBE": [-0.15, 0.27, 9.9, 10.4, 10.8], "bonds_at_the_saddle": "Ta–Cl 3.59 Å", "log10_prefactor": 12.8}, {"step": "TaCl2* → TaCl* + Cl*", "rev-vdW-DF2": [0.41, 0.68, 5.2, 6.4, 7.3], "r²SCAN+rVV10": [0.37, 0.75, 4.4, 5.8, 6.8], "optB88-vdW": [0.38, 0.64, 5.5, 6.7, 7.5], "RPBE": [0.24, 0.65, 5.5, 6.7, 7.5], "bonds_at_the_saddle": "Ta–Cl 3.67 Å", "log10_prefactor": 12.4}, {"step": "TaCl* → Ta* + Cl*", "rev-vdW-DF2": [0.77, 0.92, 2.5, 4.3, 5.5], "r²SCAN+rVV10": [1.04, 1.19, -0.3, 1.9, 3.5], "optB88-vdW": [0.77, 0.91, 2.7, 4.4, 5.6], "RPBE": [0.9, 1.05, 1.2, 3.1, 4.5], "bonds_at_the_saddle": "Ta–Cl 4.01 Å", "log10_prefactor": 12.4}, {"step": "Al(C2H5)3* + Cl* → Al(C2H5)3Cl*", "times": "5", "rev-vdW-DF2": [0.29, 0.77, 6.2, 7.7, 8.7], "r²SCAN+rVV10": [0.41, 0.98, 4.0, 5.8, 7.1], "optB88-vdW": [0.12, 0.6, 8.0, 9.2, 10.0], "RPBE": [-0.09, 0.32, 11.1, 11.7, 12.1], "bonds_at_the_saddle": "Al–Cl 3.37 Å", "log10_prefactor": 14.5}, {"step": "Al(C2H5)3Cl* → Al(C2H5)2Cl* + C2H5*", "times": "5", "note": "Its top isn't a converged saddle, but is held where a learned potential's was.", "rev-vdW-DF2": [-0.63, 0.43, 8.4, 9.2, 9.8], "r²SCAN+rVV10": [-0.7, 0.53, 7.4, 8.4, 9.1], "optB88-vdW": [-0.5, 0.41, 8.7, 9.5, 10.0], "RPBE": [-0.37, 0.42, 8.5, 9.4, 9.9], "log10_prefactor": 13.0}, {"step": "Al(C2H5)2Cl* → Al(C2H5)2Cl(g)", "times": "5", "rev-vdW-DF2": [1.7, 1.7, 0.6, 3.6, 5.7], "r²SCAN+rVV10": [1.86, 1.86, -1.1, 2.2, 4.5], "optB88-vdW": [1.69, 1.69, 0.7, 3.7, 5.8], "RPBE": [0.52, 0.52, 13.0, 13.1, 13.1], "log10_prefactor": 18.6}, {"step": "C2H5* → C2H4* + H*", "times": "5/2", "rev-vdW-DF2": [0.79, 1.28, 0.4, 2.6, 4.2], "r²SCAN+rVV10": [0.89, 1.37, -0.6, 1.8, 3.5], "optB88-vdW": [0.76, 1.27, 0.6, 2.7, 4.3], "RPBE": [0.91, 1.33, 0.0, 2.2, 3.8], "bonds_at_the_saddle": "C–H 1.97 Å", "log10_prefactor": 13.9}, {"step": "C2H5* + H* → C2H6*", "times": "5/2", "rev-vdW-DF2": [-0.56, 1.05, 1.8, 3.8, 5.1], "r²SCAN+rVV10": [-0.64, 1.04, 1.9, 3.8, 5.2], "optB88-vdW": [-0.52, 1.12, 1.0, 3.1, 4.6], "RPBE": [-0.74, 1.09, 1.4, 3.5, 4.9], "bonds_at_the_saddle": "C–H 1.64 Å", "log10_prefactor": 13.0}, {"step": "C2H4* → C2H4(g)", "times": "5/2", "rev-vdW-DF2": [0.63, 0.63, 10.1, 11.2, 11.9], "r²SCAN+rVV10": [0.6, 0.6, 10.4, 11.4, 12.1], "optB88-vdW": [0.68, 0.68, 9.6, 10.7, 11.5], "RPBE": [0.16, 0.16, 13.0, 13.1, 13.1], "log10_prefactor": 16.7}, {"step": "C2H6* → C2H6(g)", "times": "5/2", "rev-vdW-DF2": [0.21, 0.21, 12.0, 12.2, 12.3], "r²SCAN+rVV10": [0.21, 0.21, 12.0, 12.2, 12.3], "optB88-vdW": [0.26, 0.26, 11.5, 11.7, 11.9], "RPBE": [-0.08, 0.0, 13.0, 13.1, 13.1], "log10_prefactor": 14.0}, {"step": "Ta* → Ta(s)", "reaction_energy_eV": {"rev-vdW-DF2": -2.2, "r²SCAN+rVV10": -2.41, "optB88-vdW": -2.14, "RPBE": -2.03}}]}]}, "competing_reactions": {"fastest_steps_of_each_reactant_and_ligand": {"TaCl5*": [{"step": "TaCl5* + Al(C2H5)2* → Al(C2H5)2Cl* + TaCl4*", "rev-vdW-DF2": [-1.43, 0.0, 11.2, 11.2, 11.2], "r²SCAN+rVV10": [-1.44, 0.07, 10.4, 10.6, 10.6], "optB88-vdW": [-1.39, 0.0, 11.1, 11.1, 11.1], "RPBE": [-1.19, 0.37, 7.2, 7.9, 8.4], "bonds_at_the_saddle": "Ta–Cl 3.17 Å, Al–Cl 3.32 Å", "log10_prefactor": 11.2}, {"step": "TaCl5* → TaCl4* + Cl*", "values": "as above"}, {"step": "TaCl5* + Al* → TaCl4* + AlCl*", "rev-vdW-DF2": [-0.68, 4.3, 5.9, 6.9], "r²SCAN+rVV10": [-0.64, 1.14, 1.0, 3.1, 4.6], "optB88-vdW": [-0.67, 0.81, 4.5, 6.0, 7.1], "RPBE": [-0.69, 1.07, 1.7, 3.7, 5.1], "bonds_at_the_saddle": "Ta–Cl 3.15 Å, Cl–Al 2.68 Å", "log10_prefactor": 13.2}, {"step": "TaCl5* → TaCl5(g)", "rev-vdW-DF2": [2.3, 2.3, -6.3, -2.2, 0.6], "r²SCAN+rVV10": [2.57, 2.57, -9.1, -4.5, -1.4], "optB88-vdW": [2.33, 2.33, -6.6, -2.5, 0.4], "RPBE": [0.93, 0.93, 8.4, 9.9, 10.9], "log10_prefactor": 18.0}], "Al(C2H5)3*": [{"step": "Al(C2H5)3* → Al(C2H5)2* + C2H5*, with no saddle by assumption", "note": "Many starts of Al(C2H5)3* fell apart as they relaxed on the learned potential PET-MAD, so the simulation lets it split and rejoin with no saddle, beside any path that has one. DFT didn't test that.", "reaction_energy_eV": {"rev-vdW-DF2": 0.13, "r²SCAN+rVV10": 0.28, "optB88-vdW": 0.07, "RPBE": -0.22}}, {"step": "Al(C2H5)3* → Al(C2H5)2* + C2H5*", "rev-vdW-DF2": [0.13, 0.13, 12.6, 12.7, 12.8], "r²SCAN+rVV10": [0.28, 0.28, 11.8, 12.2, 12.3], "optB88-vdW": [0.07, 0.07, 12.8, 12.9, 13.0], "RPBE": [-0.22, 0.0, 13.0, 13.1, 13.1], "bonds_at_the_saddle": "Al–C 2.90 Å", "log10_prefactor": 13.8}, {"step": "Al(C2H5)3* → Al(C2H5)3(g)", "rev-vdW-DF2": [1.42, 1.42, 4.6, 7.0, 8.8], "r²SCAN+rVV10": [1.61, 1.61, 2.5, 5.4, 7.3], "optB88-vdW": [1.39, 1.39, 4.9, 7.3, 9.0], "RPBE": [0.05, 0.05, 13.0, 13.1, 13.1], "log10_prefactor": 19.5}], "C2H5*": [{"step": "C2H5* → C2H4* + H*", "values": "as above"}, {"step": "C2H5* → CH3CH* + H*", "rev-vdW-DF2": [0.6, 1.56, -2.9, -0.2, 1.6], "r²SCAN+rVV10": [0.66, 1.54, -2.6, 0.0, 1.8], "optB88-vdW": [0.58, 1.68, -4.2, -1.3, 0.7], "RPBE": [0.75, 1.9, -6.4, -3.2, -0.9], "bonds_at_the_saddle": "C–H 1.68 Å", "log10_prefactor": 13.5}, {"step": "C2H5* → CH2* + CH3*", "rev-vdW-DF2": [0.18, 2.0, -7.6, -4.0, -1.4], "r²SCAN+rVV10": [0.21, 2.07, -8.3, -4.6, -1.9], "optB88-vdW": [0.12, 2.0, -7.6, -4.0, -1.5], "RPBE": [0.23, 2.1, -8.6, -4.9, -2.2], "bonds_at_the_saddle": "C–C 2.33 Å", "log10_prefactor": 13.6}]}, "the_precursor_alone": {"about": "One dose and purge of the precursor on the clean face at 400 °C, in rev-vdW-DF2's simulation.", "gases_given_off_less_taken_up_per_nm2": {"TaCl5(g)": -26, "TaCl4(g)": 22, "AlCl3(g)": 11, "AlCl(g)": 0.0082}, "left_on_each_nm2": {"Cl*": 9.3}, "one_of_its_routes": "TaCl5(g) → TaCl4(g) + Cl*", "steps": [{"step": "TaCl5(g) → TaCl5*", "values": "as above"}, {"step": "TaCl5* → TaCl4* + Cl*", "values": "as above"}, {"step": "TaCl4* → TaCl4(g)", "rev-vdW-DF2": [3.34, 3.34, -16.5, -10.5, -6.3], "r²SCAN+rVV10": [3.39, 3.39, -17.1, -11.0, -6.7], "optB88-vdW": [3.31, 3.31, -16.2, -10.2, -6.1], "RPBE": [1.9, 1.9, -1.2, 2.1, 4.4], "log10_prefactor": 18.8}]}, "by_thermodynamics": {"about": "Each reactant's most favourable overall reaction by itself or with the film, whatever its rate, among the calculated solids and this network's gases, by rev-vdW-DF2's free energy at 300 °C.", "TaCl5": {"reaction": "13/15 Al3Ta(s) + TaCl5(g) → 5/3 AlCl3(s) + 14/15 Ta2Al(s)", "electronic energy, and free energy at 200, 300 and 400 °C with each gas at 1 bar, in eV": {"rev-vdW-DF2": [-2.71, -1.59, -1.38, -1.16], "r²SCAN+rVV10": [-2.96, -1.84, -1.63, -1.41], "optB88-vdW": [-3.05, -1.94, -1.72, -1.5], "RPBE": [-0.86, 0.26, 0.47, 0.69]}, "agreement": "The functionals disagree on the sign at 300 °C, where they differ by up to 2.19 eV, or 168% of its mean size."}, "Al(C2H5)3": {"reaction": "21/13 Al3Ta(s) + Al(C2H5)3(g) → 19/13 Al4C3(s) + 21/13 TaC(s) + 15/2 H2(g)", "electronic energy, and free energy at 200, 300 and 400 °C with each gas at 1 bar, in eV": {"rev-vdW-DF2": [-0.41, -5.11, -5.76, -6.42], "r²SCAN+rVV10": [-0.19, -4.88, -5.53, -6.19], "optB88-vdW": [-1.0, -5.69, -6.34, -7.01], "RPBE": [2.08, -2.62, -3.27, -3.93]}, "agreement": "The functionals agree on the sign at 300 °C, where they differ by up to 3.07 eV, or 59% of its mean size."}}, "decomposition_in_the_gas": {"method": "Single points in Gaussian bases in our DFT code, on PBE0-D3(BJ) structures, for the single steps that a search with the learned potential OrbMol-v2 found likeliest. Saddles have transition-state theory's rates, and bonds that break without one a ceiling, from rejoining at every collision. The rates are for 10 Pa of the vapour in 100 Pa of N2, and are forward ones alone, so less is lost where the products rejoin. Surfaces, chains and routes of several steps aren't counted, and can be far faster. Against 5 measured rates of silanes' and aluminium alkyls' eliminations at high pressure, the rates were off by a mean factor of 18.1 in ωB97M-V, 19.8 in PBE0-D3(BJ) and 86.0 in r²SCAN-D4. As free-energy barriers, in ωB97M-V, 8 differences between them of over 0.2 eV (0.68 on average) were 29% off, and 100% had the right sign. So ωB97M-V missed our pass mark (tenfold, with differences under 50% off and 85% right in sign). No transition metal's rate was checked, nor the slowing at low pressure. These rates aren't in the simulation.", "TaCl5": {"fastest_at_400_°C": "TaCl5 → TaCl4 + Cl", "log10 of a ceiling on the calculated channels' forward rate per second at 200, 300 and 400 °C": {"ωB97M-V": [-20.1, -13.6, -9.1], "PBE0-D3(BJ)": [-21.3, -14.6, -9.9], "r²SCAN-D4": [-22.6, -15.7, -10.8], "ωB97M(2)": [-21.2, -14.5, -9.9], "CCSD(T)": [-20.7, -14.1, -9.5]}}, "Al(C2H5)3": {"fastest_at_400_°C": "Al(C2H5)3 → AlH(C2H5)2 + C2H4", "log10 of the calculated channels' forward rate per second at 200, 300 and 400 °C": {"ωB97M-V": [-1.5, 1.0, 2.8], "PBE0-D3(BJ)": [-0.8, 1.6, 3.3], "r²SCAN-D4": [0.5, 2.6, 4.2], "ωB97M(2)": [-2.0, 0.6, 2.4], "CCSD(T)": [-1.8, 0.8, 2.6]}}}}, "simulated_growth": {"about": "Simulated every 25 °C. Growth is the metal's atoms a nm² in the last cycle, and counts from 0.15. It's unlimited, as in chemical vapour deposition, if it's over 30 or if a dose of the precursor by itself still deposits over a quarter as much after 200 to 1,900 s of it, on the shared steps, which lack any traps or routes that this cycle's add. That deposit may then still be changing, by tenfold or more. What one reactant deposits otherwise is named at about that share, and etching is a net loss of the metal. Such rates assume an endless supply of gas. Self-limited growth needn't be saturated, since the cycle may clear the residues that stop a reactant by itself. A window is where growth is self-limited, the metal's share of the deposit is within 9 at.% of the film's, the precursor doesn't go on depositing with its residues, and no foreign solid is named. One is named only if it's favoured at the end of every dose (in unlimited growth, of the precursor's), among the elements and the incomplete set of compounds, nearly all binary, that were calculated. The face also has to hold over one atom a nm² of each of its foreign elements, even if only in whole ligands, so a solid may be favoured within a window too. Of several, the one that gains most for each of its atoms is named, though another may be more stable. Where the cycles swing, and no solid passes that test in all of them, one that passes it in over half of them is named. All four functionals put every checked deposition from a halide, a carbonyl or RuO4 too far uphill, by about half of its enthalpy's mean size, so a lack of growth, or etching, may be false even where they agree.", "doubt": "TaCl4 leaves as fast as its vapour pressure in the model allows at 125 °C in rev-vdW-DF2; 125 to 150 °C in r²SCAN+rVV10; 150 to 225 °C in optB88-vdW. That rate is an upper bound, and the pressure can be several powers of ten off, so any etching, onset or end of growth there is unsure. In rev-vdW-DF2 at 200 to 400 °C a dose converts or removes nearly all of the main solid in the one layer within reach, so with a deeper reach it might go on. Near or below the simulated amounts of Cl*, DFT's layers rebuild the face or react, so their saturation is unsure, and a real face may go on reacting.", "rev-vdW-DF2": {"outcomes": {"50 to 100 °C": "no growth of Al3Ta", "125 °C": "growth, off the film's composition; the co-reactant by itself, from the clean face, goes on depositing its own metal", "150 °C": "growth, off the film's composition, with solid TaC favoured; the co-reactant by itself, from the clean face, goes on depositing its own metal", "175 °C": "growth, off the film's composition; the co-reactant by itself, from the clean face, goes on depositing its own metal", "200 °C": "growth; a dose converts or removes nearly all of the main solid within reach, so the amounts may depend on that assumed depth; the co-reactant by itself, from the clean face, goes on depositing its own metal", "225 to 650 °C": "the cycles deposit an excess of the co-reactant's metal, off the film's composition; a dose converts or removes nearly all of the main solid within reach, so the amounts may depend on that assumed depth; the co-reactant by itself, from the clean face, goes on depositing its own metal"}, "°C": [100, 150, 200, 250, 300, 350, 400], "Ta in a cycle": [0.046, 2.2, 3.0, 7.2, 10, 13, 15], "Al in a cycle": [0, 0.11, 9.0, 400, 3700, 17000, 59000], "Ta from the precursor alone": [0, 0, 0, 0, 0, 0, 0], "atoms from Al(C2H5)3 alone, in one dose after a long exposure of the clean face": [0, 1.3, 31, 420, 3700, 17000, 59000], "earlier_cycles_that_did_grow_where_the_last_doesn't,_if_ten_or_more": {"75 °C": 14, "100 °C": 20}, "at_100_°C_where_the_cycles_give_no_growth": {"left_on_each_nm2": {"TaCl2*": 3.5, "H*": 0.16, "C2H5*": 0.12}, "most_limiting_step": "C2H5* → C2H4* + H*, in the dose and purge of Al(C2H5)3. Its barrier on the bare face is 1.28 eV. Made ten times faster both ways, it raises the growth a few cycles later from 0.046 to 0.19, the most of 11 tried that pile up no residue. Over the last 20 of 200 more cycles the mean growth is 0.2 with that haste, and 0.046 without."}}, "r²SCAN+rVV10": {"outcomes": {"50 to 150 °C": "no growth of Al3Ta", "175 °C": "growth, off the film's composition; the co-reactant by itself, from the clean face, goes on depositing its own metal", "200 °C": "growth, off the film's composition, with solid Ta2H (which is unstable to its elements at 300 °C, and so stands for an impure film) favoured; a dose converts or removes nearly all of the main solid within reach, so the amounts may depend on that assumed depth; the co-reactant by itself, from the clean face, goes on depositing its own metal", "225 °C": "growth; a dose converts or removes nearly all of the main solid within reach, so the amounts may depend on that assumed depth; the co-reactant by itself, from the clean face, goes on depositing its own metal", "250 to 300 °C": "the cycles deposit an excess of the co-reactant's metal; a dose converts or removes nearly all of the main solid within reach, so the amounts may depend on that assumed depth; the co-reactant by itself, from the clean face, goes on depositing its own metal", "325 to 650 °C": "the cycles deposit an excess of the co-reactant's metal, off the film's composition; a dose converts or removes nearly all of the main solid within reach, so the amounts may depend on that assumed depth; the co-reactant by itself, from the clean face, goes on depositing its own metal"}, "°C": [100, 150, 200, 250, 300, 350, 400], "Ta in a cycle": [0.02, 0.079, 2.1, 0, 0.1, 2.8, 4.8], "Al in a cycle": [-0.035, 0, 0.63, 27, 420, 2300, 9200], "Ta from the precursor alone": [0, 0, 0, 0, 0, 0, 0], "atoms from Al(C2H5)3 alone, in one dose after a long exposure of the clean face": [0, 0.1, 3.2, 57, 440, 2300, 9200], "still_changing_in_the_last_cycle": "75 °C", "earlier_cycles_that_did_grow_where_the_last_doesn't,_if_ten_or_more": {"125 °C": 15}, "at_150_°C_where_the_cycles_give_no_growth": {"left_on_each_nm2": {"TaCl2*": 1.9, "C2H5*": 1.8, "TaCl*": 0.52, "H*": 0.42}, "most_limiting_step": "TaCl* → Ta* + Cl*, in the dose and purge of Al(C2H5)3. Its barrier on the bare face is 1.19 eV. Made ten times faster both ways, it raises the growth a few cycles later from 0.079 to 0.41, the most of 12 tried that pile up no residue. Over the last 20 of 200 more cycles the mean growth is 0.41 with that haste, and 0.079 without. It makes a bare adatom, which real growth may not need."}}, "optB88-vdW": {"outcomes": {"50 to 75 °C": "no growth of Al3Ta", "100 °C": "self-limited growth, off the film's composition", "125 °C": "growth, off the film's composition; the co-reactant by itself, from the clean face, goes on depositing its own metal", "150 °C": "growth, off the film's composition, with solid TaC favoured; the co-reactant by itself, from the clean face, goes on depositing its own metal", "175 °C": "growth, off the film's composition; the co-reactant by itself, from the clean face, goes on depositing its own metal", "200 °C": "growth; the co-reactant by itself, from the clean face, goes on depositing its own metal", "225 to 650 °C": "the cycles deposit an excess of the co-reactant's metal, off the film's composition; a dose converts or removes nearly all of the main solid within reach, so the amounts may depend on that assumed depth; the co-reactant by itself, from the clean face, goes on depositing its own metal"}, "°C": [100, 150, 200, 250, 300, 350, 400], "Ta in a cycle": [0.19, 2.2, 8.8, 9.0, 12, 14, 16], "Al in a cycle": [0, 0.12, 28, 540, 4700, 26000, 85000], "Ta from the precursor alone": [0, 0.0076, 0, 0, 0, 0, 0], "atoms from Al(C2H5)3 alone, in one dose after a long exposure of the clean face": [0, 1.7, 42, 560, 4800, 26000, 85000], "at_75_°C_where_the_cycles_give_no_growth": {"left_on_each_nm2": {"TaCl2*": 3.4, "Al(C2H5)3Cl*": 0.77, "C2H5*": 0.18, "H*": 0.06}, "most_limiting_step": "TaCl* → Ta* + Cl*, in the dose and purge of Al(C2H5)3. Its barrier on the bare face is 0.91 eV. Made ten times faster both ways, it raises the growth a few cycles later from 0.037 to 0.097, the most of 12 tried that pile up no residue. Over the last 20 of 200 more cycles the mean growth is 0.096 with that haste, and 0.037 without. It makes a bare adatom, which real growth may not need."}}, "RPBE": {"outcomes": {"50 to 75 °C": "no growth of Al3Ta", "100 to 150 °C": "no growth of Al3Ta, with solid Ta2H (which is unstable to its elements at 300 °C, and so stands for an impure film) favoured", "175 to 200 °C": "no growth of Al3Ta", "225 °C": "no growth of Al3Ta; the co-reactant by itself, from the clean face, goes on depositing its own metal", "250 to 275 °C": "no growth of Al3Ta; a dose converts or removes nearly all of the main solid within reach, so the amounts may depend on that assumed depth; the co-reactant by itself, from the clean face, goes on depositing its own metal", "300 to 550 °C": "growth, off the film's composition; a dose converts or removes nearly all of the main solid within reach, so the amounts may depend on that assumed depth; the co-reactant by itself, from the clean face, goes on depositing its own metal", "575 to 650 °C": "etching; a dose converts or removes nearly all of the main solid within reach, so the amounts may depend on that assumed depth; the co-reactant by itself, from the clean face, goes on depositing its own metal"}, "°C": [100, 150, 200, 250, 300, 350, 400], "Ta in a cycle": [0, 0, 0, 0.0074, 0.54, 2.1, 3.3], "Al in a cycle": [0, 0, 0, 0, 0.19, 0.94, 1.7], "Ta from the precursor alone": [0, 0, 0, 0, 0, 0, -0.037], "atoms from Al(C2H5)3 alone, in one dose after a long exposure of the clean face": [0, 0, 0.1, 1.2, 5.8, 7.9, 8.9], "earlier_cycles_that_did_grow_where_the_last_doesn't,_if_ten_or_more": {"100 °C": 20}, "where_the_layer_swings_from_cycle_to_cycle_so_that_the_last_ones'_mean_is_given": "575 °C", "at_275_°C_where_the_cycles_give_no_growth": {"left_on_each_nm2": {}, "most_limiting_step": "Al(C2H5)3(g) → Al(C2H5)3*, in the dose and purge of Al(C2H5)3. Its barrier on the bare face is 0.00 eV. Made ten times faster both ways, it raises the growth a few cycles later from 0.091 to 2.4, the most of 28 tried that pile up no residue. Over the last 20 of 200 more cycles the mean growth is 2.4 with that haste, and 0.091 without."}}, "rev-vdW-DF2, if every adsorbate crowds every other": {"50 to 150 °C": "no growth of Al3Ta", "175 °C": "no growth of Al3Ta; the co-reactant by itself, from the clean face, goes on depositing its own metal", "200 °C": "growth, off the film's composition; a dose converts or removes nearly all of the main solid within reach, so the amounts may depend on that assumed depth; the co-reactant by itself, from the clean face, goes on depositing its own metal", "225 °C": "growth; a dose converts or removes nearly all of the main solid within reach, so the amounts may depend on that assumed depth; the co-reactant by itself, from the clean face, goes on depositing its own metal", "250 °C": "growth, off the film's composition; a dose converts or removes nearly all of the main solid within reach, so the amounts may depend on that assumed depth; the co-reactant by itself, from the clean face, goes on depositing its own metal", "275 to 300 °C": "the cycles deposit an excess of the co-reactant's metal, off the film's composition; a dose converts or removes nearly all of the main solid within reach, so the amounts may depend on that assumed depth; the co-reactant by itself, from the clean face, goes on depositing its own metal", "325 to 550 °C": "no growth of Al3Ta; the co-reactant by itself, from the clean face, goes on depositing its own metal", "575 °C": "etching; the co-reactant by itself, from the clean face, goes on depositing its own metal", "600 to 650 °C": "the cycles deposit an excess of the co-reactant's metal, off the film's composition; a dose converts or removes nearly all of the main solid within reach, so the amounts may depend on that assumed depth; the co-reactant by itself, from the clean face, goes on depositing its own metal"}, "rev-vdW-DF2, if a metal atom can join or leave the film with one halogen, as at a kink": {"50 to 125 °C": "self-limited growth, off the film's composition", "150 °C": "growth, off the film's composition, with solid TaC favoured; the co-reactant by itself, from the clean face, goes on depositing its own metal", "175 °C": "growth, off the film's composition; a dose converts or removes nearly all of the main solid within reach, so the amounts may depend on that assumed depth; the co-reactant by itself, from the clean face, goes on depositing its own metal", "200 °C": "growth; a dose converts or removes nearly all of the main solid within reach, so the amounts may depend on that assumed depth; the co-reactant by itself, from the clean face, goes on depositing its own metal", "225 to 400 °C": "the cycles deposit an excess of the co-reactant's metal, off the film's composition; a dose converts or removes nearly all of the main solid within reach, so the amounts may depend on that assumed depth; the co-reactant by itself, from the clean face, goes on depositing its own metal", "425 to 650 °C": "the cycles deposit an excess of the co-reactant's metal; a dose converts or removes nearly all of the main solid within reach, so the amounts may depend on that assumed depth; the co-reactant by itself, from the clean face, goes on depositing its own metal"}}, "one_simulated_cycle": {"about": "Cycle 25 of rev-vdW-DF2's simulation at 125 °C, on each nm². Only the largest amounts are given.", "doses": [{"dose": "TaCl5", "gases_given_off_less_taken_up": {"TaCl5(g)": -1.2, "C2H6(g)": 1.2, "TaCl4(g)": 0.59, "C2H4(g)": 0.38}, "left_after_its_purge": {"TaCl2*": 1.6, "TaCl4*": 1.1, "TaCl3*": 0.36}, "change_in_solids": {}}, {"dose": "Al(C2H5)3", "gases_given_off_less_taken_up": {"Al(C2H5)2Cl(g)": 3.7, "Al(C2H5)3(g)": -3.7, "C2H4(g)": 1.5, "C2H6(g)": 0.69, "TaCl5(g)": 0.0059}, "left_after_its_purge": {"TaCl2*": 2.3, "C2H5*": 1.6, "H*": 0.85}, "change_in_solids": {"Ta(s)": 0.63}}]}, "simulated_window_up_to_400_°C": {"rev-vdW-DF2": "none", "r²SCAN+rVV10": "none", "optB88-vdW": "none", "RPBE": "none", "agreement": "No functional has one.", "rev-vdW-DF2, if every adsorbate crowds every other": "none", "rev-vdW-DF2, if a metal atom can join or leave the film with one halogen, as at a kink": "none", "self-limited growth, without the window's other conditions": {"rev-vdW-DF2": "none", "r²SCAN+rVV10": "none", "optB88-vdW": "100 °C", "RPBE": "none"}}}